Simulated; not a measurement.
{"formula": "BaMg2AuIn", "space_group": "I4mm", "property": "electric field gradients and quadrupole couplings", "method": {"name": "r²SCAN", "program": "dft", "known_error": "These runs use's own PAW data, which differ from the ground state's."}, "notes": ["The gradients are for atoms at rest. Vzz is the tensor's principal value of largest size. A coupling is the size of eQVzz/h, for the isotope's tabulated quadrupole moment Q (Stone, IAEA, INDC(NDS)-0833, 2021).", "Spin–orbit coupling is left out, which can move the gradients at and beside Au and In. In our tests it moved some heavy elements' by next to nothing, and Bi's in Bi₂Se₃ by over half."], "caution": "Some of these results are doubtful; see the notes after them.", "structure": {"cell": {"a": 4.7, "c": 12.497}, "sites": [["Ba", "2a", 0, 0, 0], ["Mg", "4b", 0, 0.5, 0.2393], ["Au", "2a", 0, 0, 0.6173], ["In", "2a", 0, 0, 0.3872]], "relaxed_in": "r²SCAN", "starting_structure": "a calculated one from the Open Quantum Materials Database"}, "values": {"sites": {"Ba": {"Vzz_1e21_V_per_m2": 6.49, "asymmetry": 0.0, "isotope": "137Ba", "quadrupole_coupling_size_MHz": 37.0, "highest_NQR_line_MHz": 18.5}, "Mg": {"Vzz_1e21_V_per_m2": 0.31, "asymmetry": 0.05, "isotope": "25Mg", "quadrupole_coupling_size_MHz": 1.48, "highest_NQR_line_MHz": 0.445}, "Au": {"Vzz_1e21_V_per_m2": -10.2, "asymmetry": 0.0, "Vzz_axis": "along c (towards a neighbouring In)", "isotope": "197Au", "quadrupole_coupling_size_MHz": 135, "highest_NQR_line_MHz": 67.4}, "In": {"Vzz_1e21_V_per_m2": -0.37, "asymmetry": 0.0, "isotope": "115In", "quadrupole_coupling_size_MHz": 7.0, "highest_NQR_line_MHz": 1.17}}}, "ground_state": {"method": "r²SCAN", "program": "dft", "energy_above_hull_meV_per_atom": 65, "magnetic_order": "none"}, "notes_on_the_results": {"notes": ["By Löwdin's projections in the DFT code, Au's d orbitals hold 9.77 electrons, and dxy + dx²−y² − (dxz + dyz)/2 − dz² is +0.01, with z along the axis of Vzz. These counts move charge from anions to cations, so they compare only between sites with like neighbours, and to about 0.03 electron. A positive imbalance makes Vzz more positive, but uneven p orbitals, which aren't counted, often outweigh it.", "The gradient at Au is less sure than the known error says. Those of linear gold(I) were 11 to 38% too small, and those of square-planar gold(III) up to 1.9 mm/s off, most of all where the measured one is near zero.", "At Ba, Mg and In, a coarser mesh of k-points may change the gradient by up to a quarter, or by 0.04 × 10²¹ V/m² where it is small."]}, "run_times": {"this_property": ["r²SCAN single point with electric field gradients (5 atoms, 3,087 k-points): 52 s on 4 vCPUs (Intel Xeon).", "r²SCAN single point with electric field gradients on a coarser k-mesh as a check (5 atoms, 1,600 k-points): 45 s on 4 vCPUs (Intel Xeon).", "r²SCAN single point (5 atoms, 800 k-points): 18 s on 4 vCPUs (AMD EPYC).", "Together these used 7.7 vCPU-minutes."]}}